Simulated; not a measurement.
{"formula": "AgAlO2", "space_group": "P6_3/mmc", "property": "core-level binding energy in X-ray photoemission", "of": {"line": "O 1s"}, "method": {"name": "HSE06 without the valence electrons' spin–orbit coupling, with a core electron taken out of one atom in a supercell of 72 atoms, and the valence electrons relaxed (ΔSCF)", "program": "dft", "known_error": "In our tests without moments, this calculation in HSE06 missed 25 measured lines of B to Ti by 0.45 eV on average, mostly on the low side."}, "notes": ["The hole leaves the supercell charged. The DFT code adds 0.39 eV for its periodic images, with the electrons' permittivity of 5.0 to 5.5 that it gives in r²SCAN.", "Counted from the valence band's top, an energy tells as much of that top as of the atom's charge, and a spectrum that is counted from the Fermi level would lie higher.", "The energies are the calculation's own, with no measured line to set their scale. In the supercell, the DFT code's search for a lower state of the electrons was off. Satellites, vibrations and surfaces are left out.", "The remaining notes are on the crystal's structure and ground state.", "r²SCAN puts Cu's and Ag's filled d levels too high, so such a compound's gap is typically 0.8 to 1.5 eV too narrow, and can close."], "structure": {"cell": {"a": 2.88, "c": 12.26}, "sites": [["Ag", "2c", "1/3", "2/3", 0.25], ["Al", "2a", 0, 0, 0], ["O", "4f", "1/3", "2/3", 0.0779]], "relaxed_in": "r²SCAN", "starting_structure": "a measured one from the Crystallography Open Database"}, "values": {"binding_energy_from_the_valence_band_top_eV": 527.9, "counted_from": "the valence band's top"}, "ground_state": {"method": "r²SCAN", "program": "dft", "energy_above_hull_meV_per_atom": 0, "magnetic_order": "none"}, "notes_on_the_results": {"notes": ["The same calculation in plain r²SCAN gives 529.24 eV. Part of that difference is the core's own, and alike in all of the element's crystals."]}, "run_times": {"this_property": ["HSE06 single point (8 atoms, 162 k-points): 18 s on 16 vCPUs (Intel Xeon).", "r²SCAN DFPT permittivity and Born charges with their ground state (8 atoms, 300 k-points, 400-point k-mesh for the field's response in a reduced basis): 31 s on 16 vCPUs (AMD EPYC).", "pydefect, image-charge correction: 2 s on 4 vCPUs (AMD EPYC).", "HSE06 ΔSCF core-level binding energy from a ground state and a spin-polarised core-hole run (72 atoms, 18 k-points): 14 min on 32 vCPUs (AMD EPYC).", "r²SCAN single point (8 atoms, 162 k-points): 3 s on 4 vCPUs (Intel Xeon).", "r²SCAN ΔSCF core-level binding energy from a ground state and a spin-polarised core-hole run (72 atoms, 18 k-points): 97 s on 16 vCPUs (Intel Xeon).", "Together these used 8.2 vCPU-hours."]}}